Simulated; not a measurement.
{"film": "amorphous In–Ga–Zn oxide (In:Ga:Zn = 3:1:2)", "defect": "one added H", "method": "Plane-wave PAW DFT in VASP 6.6.1, with the potentials In_d, Ga_d_GW, Zn, O and H, at 450 eV, in a periodic amorphous cell of about 72 metal atoms, made self-consistent at the one k-point (¼, ¼, ¼). Each run begins with a rough one in PBEsol, which in a charged cell gives a BRMIX warning, as it starts from neutral atoms. Every run is a single point at a structure that r²SCAN relaxed in our DFT code, in a cell that a learned potential had quenched. A defect's structure is a minimum from a search about one site. It needn't be the lowest there, nor its charge the stable one. The cell has one defect for about 100 O, and a uniform background cancels any charge. Its O are matched to the perfect film's by the least movement, which also names any vacant site, and a distance from the defect is from the nearest of that site and its H. r²SCAN and LAK are meta-GGAs, and HSE06 is a screened hybrid. A quadrupole coupling, as NMR sees it, is C_Q = eQV_zz/h, where V_zz is the largest principal value in size of the electric field gradient at the nucleus, with the atoms at rest and no spin. η is that tensor's asymmetry, from 0 to 1, and near 1 the sign of C_Q means little. Q is 2.85783 for ²H, −25.58 for ¹⁷O, 772 for ¹¹⁵In, 107 for ⁷¹Ga and 122 for ⁶⁷Zn, in mb (Pyykkö, Mol. Phys. 116, 1328, 2018), the last good to 8%. The cores are frozen, so their polarisation is left out. The atoms described are any H, any hydroxyl's O, the nearest metal to any H on metal and, where electrons are trapped, the nearby metal or pair of metals whose spheres gain most s electrons in r²SCAN. Beside an H, those must also match the metals that hold the electrons in our DFT code. If that leaves no O or no metal, the most changed one is added, which is that within 4 Å whose 1s level the defect moves most, up or down. In, Ga and Zn count as bonded to O within 2.65, 2.35 and 2.5 Å, and to H within 2.45, 2.2 and 2.25, and H to O within 1.3.", "film's_making": "The film is modelled by 7 cubic, periodic and stoichiometric cells of 168 atoms, with no surface and no hydrogen of their own. A learned potential cooled each from a melt, at 10 K/ps from 1,900 to 700 K, at no pressure. 1 more of this film's cells was dropped for beginning to crystallise. r²SCAN relaxed the cells to zero pressure, though a cube keeps a shear stress of about 1 GPa, and aged them: it put a vacancy (neutral, and +2) or a proton at each O, or a hydride beside each metal atom, relaxed, undid that and relaxed again, and kept any form that was over 0.04 eV lower with no O–O or metal–metal bond. A wider search can still find lower ones. A sputtered or ALD film isn't made so, and its structure may differ.", "known_errors": "Against PySCF's r²SCAN with all electrons in 11 small molecules, the gradients at In, Ga and Zn were on average 10 to 12% too small with the usual potentials, and 2 to 4% with semicore ones, which free the next s and p shells. With either they were about 4% too small at O, and 3% too large at H. In four cells of amorphous InGaZnO₄, semicore potentials raised In's by 10%, Ga's by 9% and Zn's by 4%. No value here is corrected for that. In five defects' cells with the usual potentials, a cutoff of 600 eV or four k-points moved an element's in r²SCAN by under 1% on average. No larger cell was tried, and no second code has repeated a film.", "lab_check": "Against seven measured couplings of Zn, Ga and O in crystalline oxides and hydroxides, r²SCAN's median miss was 20%, which misses our bar of 15%, LAK's 20% and HSE06's 18%. r²SCAN's were 20 to 26% too small at three Ga, 43% at the one Zn, and up to 17% too large at three O. With semicore potentials, which we tried afterwards, its median miss was 18%. We found none at In or H, or in a film.", "series": "Quadrupole couplings: added H atoms in amorphous In–Ga–Zn oxide (In:Ga:Zn = 3:1:2)", "cell": {"name": "cell 4, site 139", "atoms_with_no_defect": "In36 Ga12 Zn24 O96", "side_Å": 12.93, "film's_density_g/cm³": 6.19}, "charge": "−1", "hydrogen_is": "a hydroxyl", "atoms_within_4_Å_of_the_defect_or_described_below,_by_their_numbers_in_this_cell,_xyz_in_Å": "H 168: 0.00 0.00 0.00; O 105: 0.79 -0.53 0.24; Zn 59: -0.13 2.11 0.71; In 29: -2.22 0.78 -0.49; In 6: 0.72 -2.23 -1.13; In 32: 2.61 0.49 -0.22; O 166: -0.29 -1.06 -2.72; O 154: -0.78 -2.00 2.01; O 91: -0.28 1.46 2.55; Ga 47: -0.73 -0.35 2.87; O 99: 1.81 2.40 0.47; O 139: 1.97 1.36 -2.06; Zn 64: 0.69 0.43 -3.19; O 141: 2.72 -1.42 -1.42; O 88: -1.05 -3.21 -0.78; O 153: -3.43 -0.94 0.32; In 3: -2.35 -2.67 0.73; O 95: -2.53 0.38 2.60; O 104: 1.27 -0.51 3.59; O 77: 1.82 -3.35 0.62; O 111: -0.68 3.84 0.04; O 151: 3.73 -0.63 1.22", "about_this_form": ["Its H is bonded as at charge +1, and metals nearby trap the two further electrons. Except in Ga-rich films with no In, such forms nearly always lie over their site's form at +1 in HSE06, even with the Fermi level at the conduction edge."], "nuclei": [{"nucleus": "²H of atom 168", "is": "a hydroxyl's H", "neighbours_(and_how_many_O_each_metal_has)": "nearest O at 0.979 and 2.93 Å; its O has In at 2.14 Å (6 O), In at 2.19 Å (6 O)", "C_Q_MHz": {"r²SCAN": 0.257, "LAK": 0.254, "HSE06": 0.258}, "η": {"r²SCAN": 0.08, "LAK": 0.08, "HSE06": 0.08}}, {"nucleus": "¹⁷O of atom 105", "is": "a hydroxyl's O", "neighbours_(and_how_many_O_each_metal_has)": "In at 2.14 Å (6 O), In at 2.19 Å (6 O); H at 0.979 Å", "from_the_defect_Å": 0.98, "in_the_perfect_film": "Zn at 1.99 Å (4 O), Zn at 2.04 Å (4 O), Zn at 2.05 Å (4 O), In at 2.11 Å (6 O)", "moved_from_there_Å": 2.86, "in_the_perfect_film_in_r²SCAN": {"C_Q_MHz": -2.63, "η": 0.41}, "C_Q_MHz": {"r²SCAN": -5.76, "LAK": -5.97, "HSE06": -5.68}, "η": {"r²SCAN": 0.86, "LAK": 0.78, "HSE06": 0.9}}, {"nucleus": "¹¹⁵In of atom 29", "is": "a metal with a share of the trapped electrons", "neighbours": "O at 2.11, 2.13 and 2.25 Å; nearest metal Zn at 2.76 Å", "from_the_defect_Å": 2.4, "in_the_perfect_film": "O at 2.11, 2.14, 2.15, 2.18, 2.32 and 2.49 Å; nearest metal Zn at 3.19 Å", "moved_from_there_Å": 0.35, "s_electrons_gained_in_r²SCAN": 0.24, "in_the_perfect_film_in_r²SCAN": {"C_Q_MHz": -185, "η": 0.73}, "C_Q_MHz": {"r²SCAN": -410, "LAK": -419, "HSE06": -439}, "η": {"r²SCAN": 0.5, "LAK": 0.48, "HSE06": 0.48}}], "other_atoms_within_4_Å": {"columns": "the atom (and its neighbours), its distance from the defect in Å, C_Q in MHz in the perfect film in r²SCAN, the same here in r²SCAN, LAK and HSE06, and η here in r²SCAN", "rows": ["Zn 59 (3 O, was 4 O) 2.23 14.9 21.7 21.7 21.7 0.46", "In 6 (6 O) 2.60 -306 -217 -216 -228 0.48", "In 32 (6 O, was 5 O) 2.66 311 163 161 171 0.15", "O 166 (InZn2) 2.93 3.06 2.55 2.40 2.62 0.23", "O 154 (In2Ga2, was In3Ga) 2.94 -3.23 4.53 4.30 4.70 0.22", "O 91 (In2GaZn) 2.95 4.25 3.32 3.18 3.35 0.78", "Ga 47 (5 O) 2.98 23.2 -21.8 -22.0 -22.7 0.39", "O 99 (InZn3) 3.05 -1.83 -1.65 -1.62 -1.65 0.48", "O 139 (InGaZn2) 3.16 2.70 1.86 1.78 1.94 0.74", "Zn 64 (4 O) 3.29 -19.2 37.7 38.4 38.4 0.62", "O 141 (In3Zn) 3.38 3.22 -2.06 -1.92 -2.23 0.40", "O 88 (In2Zn) 3.46 5.05 4.72 4.29 5.00 0.50", "O 153 (In3Zn) 3.57 2.44 2.48 2.36 2.52 0.43", "In 3 (5 O, was 6 O) 3.63 210 -191 -188 -202 0.71", "O 95 (In2Ga, was In3Ga) 3.64 2.13 4.83 4.53 5.10 0.27", "O 104 (In3Ga) 3.84 -3.33 -4.22 -4.00 -4.40 0.39", "O 77 (In3Zn) 3.86 3.60 3.38 3.07 3.65 0.81", "O 111 (GaZn2) 3.90 -2.22 3.95 3.73 4.08 0.34", "O 151 (In3Zn) 3.97 1.38 1.81 1.71 1.89 0.96"]}, "run_times": ["r²SCAN ground state, with core levels and field gradients, in VASP, 2 runs (168 to 169 atoms): 806 to 1,009 s each on 16 vCPUs (Intel Xeon).", "LAK ground state, with core levels and field gradients, in VASP (169 atoms): 1,010 s on 16 vCPUs (Intel Xeon).", "HSE06 ground state, with core levels and field gradients, in VASP (169 atoms): 4,712 s on 16 vCPUs (AMD EPYC)."]}